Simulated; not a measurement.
{"series": "The ions of Nb(NH2)ₙ, in the gas", "what_changes": "the number of NH2 ligands, n", "about": "These values are gathered from the members' own records, and the series may have further members that aren't given here. A pair of members is compared in the methods that have both. The methods disagree on it if two put it in opposite orders, each by more than any stated margin, and it's otherwise too close to tell if one is within that margin. Signs are counted likewise. A percentage is null where the mean size is within the margin. Agreement between methods doesn't show that they're right.", "quantities": [{"quantity": "the vertical ionisation energy, in eV", "methods_and_checks": ["Single points in PySCF, in a triple-zeta basis with diffuse functions (quadruple zeta for CCSD(T)), on ωB97X-D3(BJ) structures, with a shared spin–orbit shift and, unless the value is vertical, zero-point energy. A member may never have been made. The check that follows covers only the members that are marked as within it. On 24 measured vertical ionisation energies of transition metals' compounds (d⁰ and d¹⁰ halides and oxides, metallocenes and two carbonyls), ωB97M-V is off by a mean of 0.22 eV (2.3%), which passes the limit of 5% that was set beforehand, as do its trends."], "members": [{"member": "Nb(NH2)", "ωB97M-V": 6.47, "PBE0-D3(BJ)": 6.66, "r²SCAN-D4": 6.77, "B2GP-PLYP-D3(BJ)": 6.52, "CCSD(T)": 6.63}, {"member": "Nb(NH2)2", "ωB97M-V": 6.65, "PBE0-D3(BJ)": 6.79, "r²SCAN-D4": 6.73, "B2GP-PLYP-D3(BJ)": 6.74, "CCSD(T)": 6.86}, {"member": "Nb(NH2)3", "ωB97M-V": 6.51, "PBE0-D3(BJ)": 6.51, "r²SCAN-D4": 6.38, "B2GP-PLYP-D3(BJ)": 6.41, "CCSD(T)": 6.48}, {"member": "Nb(NH2)4", "ωB97M-V": 6.36, "PBE0-D3(BJ)": 6.3, "r²SCAN-D4": 6.1, "B2GP-PLYP-D3(BJ)": 6.19, "CCSD(T)": 6.28}, {"member": "Nb(NH2)5", "note": "In the reference determinant of CCSD(T), Nb(NH2)5⁺ at the neutral's structure is a mixture of spins (⟨S²⟩ is 0.93, against 0.75 for a pure doublet), which makes CCSD(T) and B2GP-PLYP-D3(BJ) less sure.", "ωB97M-V": 8.55, "PBE0-D3(BJ)": 8.13, "r²SCAN-D4": 7.87, "B2GP-PLYP-D3(BJ)": 8.56, "CCSD(T)": 8.46}], "agreement": {"margin": 0.05, "all methods": {"on_each_member's_sign": {"agree": 5, "disagree": 0}, "on_each_pair's_order": {"agree": 8, "disagree": 0, "too_close_to_tell": 2}}, "PBE0-D3(BJ) against ωB97M-V": {"on_each_member's_sign": {"agree": 5, "disagree": 0}, "on_each_pair's_order": {"agree": 9, "disagree": 0, "too_close_to_tell": 1}, "mean_difference": -0.03, "mean_absolute_difference_as_percent_of_the_mean_size": 2.3, "mean_absolute_difference_in_changes_between_members_as_percent_of_their_mean_size": 31.1}, "r²SCAN-D4 against ωB97M-V": {"on_each_member's_sign": {"agree": 5, "disagree": 0}, "on_each_pair's_order": {"agree": 8, "disagree": 0, "too_close_to_tell": 2}, "mean_difference": -0.138, "mean_absolute_difference_as_percent_of_the_mean_size": 4.2, "mean_absolute_difference_in_changes_between_members_as_percent_of_their_mean_size": 50.4}, "B2GP-PLYP-D3(BJ) against ωB97M-V": {"on_each_member's_sign": {"agree": 5, "disagree": 0}, "on_each_pair's_order": {"agree": 9, "disagree": 0, "too_close_to_tell": 1}, "mean_difference": -0.024, "mean_absolute_difference_as_percent_of_the_mean_size": 1.2, "mean_absolute_difference_in_changes_between_members_as_percent_of_their_mean_size": 14.7}, "CCSD(T) against ωB97M-V": {"on_each_member's_sign": {"agree": 5, "disagree": 0}, "on_each_pair's_order": {"agree": 9, "disagree": 0, "too_close_to_tell": 1}, "mean_difference": 0.034, "mean_absolute_difference_as_percent_of_the_mean_size": 1.7, "mean_absolute_difference_in_changes_between_members_as_percent_of_their_mean_size": 18.4}}}, {"quantity": "the adiabatic ionisation energy, in eV", "methods_and_checks": ["Single points in PySCF, in a triple-zeta basis with diffuse functions (quadruple zeta for CCSD(T)), on ωB97X-D3(BJ) structures, with a shared spin–orbit shift and, unless the value is vertical, zero-point energy. A member may never have been made. Each ion has the lowest form that any start reached. Other isomers weren't searched for, and may lie lower. The check that follows covers only the members that are marked as within it. On 23 measured adiabatic ionisation energies of transition metals' compounds (small oxides, carbonyls, Cp compounds and three monofluorides), ωB97M-V is off by a mean of 0.22 eV (2.9%), which passes the limit of 5% that was set beforehand, as do its trends."], "members": [{"member": "Nb(NH2)", "ωB97M-V": 6.45, "PBE0-D3(BJ)": 6.63, "r²SCAN-D4": 6.75, "B2GP-PLYP-D3(BJ)": 6.51, "CCSD(T)": 6.62}, {"member": "Nb(NH2)2", "ωB97M-V": 6.33, "PBE0-D3(BJ)": 6.33, "r²SCAN-D4": 6.27, "B2GP-PLYP-D3(BJ)": 6.28, "CCSD(T)": 6.37}, {"member": "Nb(NH2)3", "ωB97M-V": 5.79, "PBE0-D3(BJ)": 5.73, "r²SCAN-D4": 5.63, "B2GP-PLYP-D3(BJ)": 5.68, "CCSD(T)": 5.75}, {"member": "Nb(NH2)4", "ωB97M-V": 5.71, "PBE0-D3(BJ)": 5.61, "r²SCAN-D4": 5.46, "B2GP-PLYP-D3(BJ)": 5.56, "CCSD(T)": 5.64}, {"member": "Nb(NH2)5", "ωB97M-V": 7.53, "PBE0-D3(BJ)": 7.39, "r²SCAN-D4": 7.33, "B2GP-PLYP-D3(BJ)": 7.5, "CCSD(T)": 7.58}], "agreement": {"margin": 0.05, "all methods": {"on_each_member's_sign": {"agree": 5, "disagree": 0}, "on_each_pair's_order": {"agree": 10, "disagree": 0}}, "PBE0-D3(BJ) against ωB97M-V": {"on_each_member's_sign": {"agree": 5, "disagree": 0}, "on_each_pair's_order": {"agree": 10, "disagree": 0}, "mean_difference": -0.024, "mean_absolute_difference_as_percent_of_the_mean_size": 1.5, "mean_absolute_difference_in_changes_between_members_as_percent_of_their_mean_size": 17.2}, "r²SCAN-D4 against ωB97M-V": {"on_each_member's_sign": {"agree": 5, "disagree": 0}, "on_each_pair's_order": {"agree": 10, "disagree": 0}, "mean_difference": -0.074, "mean_absolute_difference_as_percent_of_the_mean_size": 3.0, "mean_absolute_difference_in_changes_between_members_as_percent_of_their_mean_size": 28.8}, "B2GP-PLYP-D3(BJ) against ωB97M-V": {"on_each_member's_sign": {"agree": 5, "disagree": 0}, "on_each_pair's_order": {"agree": 10, "disagree": 0}, "mean_difference": -0.056, "mean_absolute_difference_as_percent_of_the_mean_size": 1.3, "mean_absolute_difference_in_changes_between_members_as_percent_of_their_mean_size": 11.6}, "CCSD(T) against ωB97M-V": {"on_each_member's_sign": {"agree": 5, "disagree": 0}, "on_each_pair's_order": {"agree": 10, "disagree": 0}, "mean_difference": 0.03, "mean_absolute_difference_as_percent_of_the_mean_size": 1.2, "mean_absolute_difference_in_changes_between_members_as_percent_of_their_mean_size": 13.3}}}, {"quantity": "the adiabatic electron affinity, in eV", "methods_and_checks": ["Single points in PySCF, in a triple-zeta basis with diffuse functions (quadruple zeta for CCSD(T)), on ωB97X-D3(BJ) structures, with a shared spin–orbit shift and, unless the value is vertical, zero-point energy. A member may never have been made. Each ion has the lowest form that any start reached. Other isomers weren't searched for, and may lie lower. The check that follows covers only the members that are marked as within it. On 36 measured adiabatic electron affinities of transition metals' compounds (mostly oxides and carbonyls, with only two halides), ωB97M-V is off by a mean of 0.20 eV (9.8%), which passes the limit of 12% that was set beforehand, as do its trends."], "members": [{"member": "Nb(NH2)", "note": "In the reference determinant of B2GP-PLYP-D3(BJ), Nb(NH2)⁻ is a mixture of spins (⟨S²⟩ is 4.11, against 3.75 for a pure quartet), which makes B2GP-PLYP-D3(BJ) less sure.", "ωB97M-V": 0.58, "PBE0-D3(BJ)": 0.39, "r²SCAN-D4": 0.36, "B2GP-PLYP-D3(BJ)": 0.51, "CCSD(T)": 0.73}, {"member": "Nb(NH2)2", "note": "In the reference determinant of CCSD(T), Nb(NH2)2⁻ is a mixture of spins (⟨S²⟩ is 2.28, against 2.00 for a pure triplet), which makes CCSD(T) and B2GP-PLYP-D3(BJ) less sure.", "ωB97M-V": 0.47, "PBE0-D3(BJ)": 0.27, "r²SCAN-D4": 0.23, "B2GP-PLYP-D3(BJ)": 0.34, "CCSD(T)": 0.54}, {"member": "Nb(NH2)3", "note": "The doublet of Nb(NH2)3⁻ lies too close to its quartet to be sure of its spin.", "ωB97M-V": 0.14, "PBE0-D3(BJ)": 0.17, "r²SCAN-D4": 0.13, "B2GP-PLYP-D3(BJ)": 0.14, "CCSD(T)": 0.22}, {"member": "Nb(NH2)4", "note": "In ωB97M-V the anion lies above the neutral and a free electron, so it's at best metastable. The methods disagree on the spin of Nb(NH2)4⁻: the singlet is lower in B2GP-PLYP-D3(BJ), by up to 0.03 eV. The relaxed Nb(NH2)4⁻ is taken as the triplet in every method.", "ωB97M-V": -0.33, "PBE0-D3(BJ)": -0.43, "r²SCAN-D4": -0.37, "B2GP-PLYP-D3(BJ)": -0.42, "CCSD(T)": -0.28}, {"member": "Nb(NH2)5", "ωB97M-V": 0.74, "PBE0-D3(BJ)": 0.56, "r²SCAN-D4": 0.44, "B2GP-PLYP-D3(BJ)": 0.56, "CCSD(T)": 0.67}], "agreement": {"margin": 0.05, "all methods": {"on_each_member's_sign": {"agree": 5, "disagree": 0}, "on_each_pair's_order": {"agree": 9, "disagree": 1}}, "PBE0-D3(BJ) against ωB97M-V": {"on_each_member's_sign": {"agree": 5, "disagree": 0}, "on_each_pair's_order": {"agree": 10, "disagree": 0}, "mean_difference": -0.128, "mean_absolute_difference_as_percent_of_the_mean_size": 31.0, "mean_absolute_difference_in_changes_between_members_as_percent_of_their_mean_size": 21.3}, "r²SCAN-D4 against ωB97M-V": {"on_each_member's_sign": {"agree": 5, "disagree": 0}, "on_each_pair's_order": {"agree": 10, "disagree": 0}, "mean_difference": -0.162, "mean_absolute_difference_as_percent_of_the_mean_size": 35.8, "mean_absolute_difference_in_changes_between_members_as_percent_of_their_mean_size": 30.2}, "B2GP-PLYP-D3(BJ) against ωB97M-V": {"on_each_member's_sign": {"agree": 5, "disagree": 0}, "on_each_pair's_order": {"agree": 9, "disagree": 0, "too_close_to_tell": 1}, "mean_difference": -0.094, "mean_absolute_difference_as_percent_of_the_mean_size": 20.8, "mean_absolute_difference_in_changes_between_members_as_percent_of_their_mean_size": 16.3}, "CCSD(T) against ωB97M-V": {"on_each_member's_sign": {"agree": 5, "disagree": 0}, "on_each_pair's_order": {"agree": 9, "disagree": 1}, "mean_difference": 0.056, "mean_absolute_difference_as_percent_of_the_mean_size": 18.6, "mean_absolute_difference_in_changes_between_members_as_percent_of_their_mean_size": 18.2}}}, {"quantity": "the peak of the total cross section for ionisation by electrons, in Å²", "methods_and_checks": ["The binary-encounter-Bethe (BEB) model, on PySCF's Hartree–Fock orbitals with its threshold moved to DFT's ionisation energy, or on G₀W₀'s levels from ωB97X-D3(BJ). Both have core potentials beyond Ne. On 1 measured peak cross section of a transition metal's compound, BEB on Hartree–Fock's levels is off by 0.30 Å² (2.0%), but that is too few to judge."], "members": [{"member": "Nb(NH2)", "BEB on Hartree–Fock's levels": 9.13, "BEB on G₀W₀'s levels": 10.9}, {"member": "Nb(NH2)2", "BEB on Hartree–Fock's levels": 11.0, "BEB on G₀W₀'s levels": 12.9}, {"member": "Nb(NH2)3", "BEB on Hartree–Fock's levels": 13.4, "BEB on G₀W₀'s levels": 15.6}, {"member": "Nb(NH2)4", "BEB on Hartree–Fock's levels": 15.5, "BEB on G₀W₀'s levels": 18.2}, {"member": "Nb(NH2)5", "BEB on Hartree–Fock's levels": 17.8, "BEB on G₀W₀'s levels": 21.1}], "agreement": {"BEB on G₀W₀'s levels against BEB on Hartree–Fock's levels": {"on_each_member's_sign": {"agree": 5, "disagree": 0}, "on_each_pair's_order": {"agree": 10, "disagree": 0}, "mean_difference": 2.37, "mean_absolute_difference_as_percent_of_the_mean_size": 17.8, "mean_absolute_difference_in_changes_between_members_as_percent_of_their_mean_size": 17.7}}}, {"quantity": "the mean static electronic polarisability, in Å³", "methods_and_checks": ["ωB97M-V without its VV10 term, in PySCF, with all electrons in x2c-TZVPPall and diffuse functions. The polarisability is the electronic part alone, from the dipole in small static fields. The check that follows covers only the members that are marked as within it. On 16 measured polarisabilities (of hydrides, halides, three metallocenes and OsO4), ωB97M-V is off by a mean of 0.31 Å³ (3.6%), which passes the limit of 6% that was set beforehand, as do its trends."], "members": [{"member": "Nb(NH2)", "ωB97M-V": 15.0}, {"member": "Nb(NH2)2", "ωB97M-V": 12.2}, {"member": "Nb(NH2)3", "ωB97M-V": 12.0}, {"member": "Nb(NH2)4", "ωB97M-V": 12.6}, {"member": "Nb(NH2)5", "ωB97M-V": 14.7}]}]}